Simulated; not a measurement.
{"formula": "SmCuPb", "space_group": "P6_3/mmc", "property": "band gap", "method": {"name": "HSE06, without phonons or spin–orbit coupling", "program": "our DFT code", "known_error": "In our tests HSE06 closed several narrow gaps, of up to 0.3 eV, and an optical one of 0.75 eV. A zero can also be false where the real crystal has a lower symmetry."}, "notes": ["The remaining notes are on the crystal's structure and ground state.", "A real form can lie above another if it is made at high pressure or temperature. DFT can also misrank two forms, as r²SCAN puts rutile above anatase, and hcp Co above bcc.", "Sm is calculated as trivalent, with its 4f electrons held in the core, so their moment and levels are left out. Its PAW file is pslibrary's, regenerated with an added f projector that was set by agreement with VASP.", "The ground state's values with spin–orbit coupling are our DFT code's without it, plus the changes that VASP finds in r²SCAN, since our DFT code can't add it with our PAW files that hold 4f electrons in the core."], "structure": {"cell": {"a": 4.581, "c": 7.78}, "sites": [["Sm", "2a", 0, 0, 0], ["Cu", "2c", "1/3", "2/3", 0.25], ["Pb", "2d", "1/3", "2/3", 0.75]], "relaxed_in": "r²SCAN", "starting_structure": "a calculated one from the Materials Project"}, "values": {"band_gap_eV": 0.0}, "ground_state": {"method": "r²SCAN", "program": "our DFT code", "energy_above_hull_meV_per_atom": 70, "band_gap_eV": 0.0, "band_gap_with_spin_orbit_eV": 0.0, "magnetic_order_without_4f_moments": "none"}, "notes_on_the_results": {"notes": ["The remaining notes are on the crystal's structure and ground state.", "The crystal lies 70 meV per atom above another structure of this formula, one from OQMD in space group F-43m."]}, "run_times": {"this_property": ["Our DFT code, HSE06 single point with band energies (6 atoms, 144 k-points, bands at 2 k-points): 60 s on 16 vCPUs (AMD EPYC)."]}}